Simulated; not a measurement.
{"material": "Zr on GaSb(110)", "family": "semiconductors under one contact", "design": {"semiconductor": "GaSb", "face": "(110)", "contact": "Zr"}, "name": "Zr on GaSb(110)", "semiconductor": "GaSb", "semiconductor_face": "(110)", "contact": "Zr", "contact_structure": "hcp", "contact_space_group": "P6_3/mmc", "spin": "none, so any magnetic order is left out", "terminating_element": null, "segregated_element": null, "method": "Periodic cells of alternating semiconductor and contact, each with two interfaces and its own orientation of the contact, which takes the strain. The learned potential PET-MAD chose each cell's endings and arrangement. Our DFT code then relaxed all but the semiconductor's middle in r²SCAN (PAW, 480 eV). A barrier joins r²SCAN's Fermi level to the bulk's HSE06 band edges through the electrostatic potential in that middle, with spin–orbit coupling in the valence edge. It and the interface energy are means of the cell's two interfaces. The interface energy is against the bulk semiconductor and the strained contact, whose strain energy is the learned potential's, at the chemical potentials given, which are in the middle of any range that is left free, and against the pure element for any added atoms. That with no reservoir has each cell at the potentials that favour it least, of those that the two crystals allow. A relaxation has settled once its forces are under 0.12 eV/Å and the next step promises under 0.03 eV, or once they are under 0.35 eV/Å and two steps have gained under 0.03 eV.", "check_against_measurements": {"summary": "The calculated electron barriers were compared with 84 published values, for cleanly laid metals and a few silicides on 16 semiconductors, and their difference between two semiconductors under one contact was 0.42 eV off (root mean square), or 0.38 eV without two partly finished cases. Diamond, SiC, GaN and ZnO were then set aside, as their barriers had been 0.6 to 1.2 eV off in separate checks of changing the contact, and on the other eleven it was 0.30 eV off, against 0.58 eV for predicting none, with barriers that were 0.16 eV too low on average, and nearly 0.4 eV on ZnS, ZnTe and CdTe. The difference between two contacts on one III–V crystal was worse than predicting none, and so was that between two nitrides or other such compounds on Si or Ge. On Ge, counting a later comparison, six of the seven contacts that were calculated under 0.35 eV measure 0.49 to 0.60. The ordered alloys, InAs, GaSb, AlSb, AlP, BP, BAs, BeTe, CdSe, the polar faces of CdS, compound contacts on any of these but Si and Ge, hole barriers, interface energies and the effect of changing the face are unchecked.", "properties": {"electron barrier": {"bar": "missed, with an error in a change of 0.42 eV, against a bar of 0.40 and 1.50 for predicting no change, once two partly finished cases are counted", "least_change_taken_as_resolved": "0.45 eV"}}, "failed": {"a barrier's change between two contacts on one III–V crystal": "an error in a change of 0.22 eV, against a bar of 0.40 and 0.17 for predicting no change", "a barrier's change between two nitrides or other such compounds on Si or Ge": "an error in a change of 0.36 eV, against a bar of 0.40 and 0.26 for predicting no change"}}, "notes": ["every interface is clean and at 0 K; the search lets the outer 3 to 4 Å of each crystal mix, which for a reactive metal can take up most or all of the contact, as that may be only 11 Å thick", "the search is short and can miss the lowest arrangement, and the barriers have no image lowering or band bending", "the k-mesh is shifted to leave out the zone's centre, so states at a band's very edge aren't sampled; a negative barrier means that the Fermi level lies in the band, and its size is rough", "VASP supplied the band edges' small steps from the k-mesh to the true extrema, and the spin–orbit shift"], "caution": "Some of these results are doubtful; see the notes after them.", "electron_barrier_eV": 0.4, "hole_barrier_eV": 0.14, "hse06_band_gap_eV": 0.54, "interface_energy_J_per_m2": -0.8, "interface_energy_with_no_reservoir_J_per_m2": -0.78, "values_are": "means over the cells", "cells_without_a_result": 0, "barrier_standard_error_eV": 0.13, "barrier_standard_error_is": "from these cells' scatter", "chemical_potentials_against_the_elements_eV": {"Ga": -0.23, "Sb": -0.23, "Zr": 0.0}, "cells": [{"contact_face": "(0001)", "contact_strains_percent": [2.9, -5.5], "area_angstrom2": 106.4, "formula": "Ga52Sb54Zr72", "electron_barrier_eV": 0.64, "hole_barrier_eV": -0.11, "interface_energy_J_per_m2": -0.81, "rough_electron_barriers_at_the_semiconductors_upper_and_lower_faces_from_the_field_in_its_middle_eV": [0.76, 0.53], "depth_of_the_deepest_atom_whose_bonding_differs_from_the_bulks_angstrom": 4.2, "k_mesh": [4, 2, 1], "largest_force_eV_per_angstrom": 0.072, "relaxation_settled": true, "thickest_mixed_layer_angstrom": 3.4, "contact_atoms": 72, "contact_atoms_over_3.6_angstrom_from_the_semiconductors": 29, "structure_from_the_learned_potential": {"lattice_angstrom": [[0.0, 6.132, 0.0], [-17.344, 0.0, 0.0], [2.142, 3.153, 42.919]], "species": ["Zr", "Zr", "Zr", "Zr", "Zr", "Zr", "Zr", "Zr", "Zr", "Zr", "Zr", "Zr", "Ga", "Ga", "Sb", "Zr", "Zr", "Zr", "Zr", "Zr", "Zr", "Zr", "Zr", "Zr", "Ga", "Ga", "Ga", "Sb", "Sb", "Ga", "Zr", "Sb", "Zr", "Zr", "Sb", "Sb", "Sb", "Ga", "Sb", "Ga", "Sb", "Sb", "Sb", "Ga", "Ga", "Ga", "Sb", "Ga", "Sb", "Ga", "Ga", "Ga", "Ga", "Sb", "Sb", "Sb", "Sb", "Sb", "Sb", "Sb", "Ga", "Ga", "Ga", "Ga", "Sb", "Sb", "Sb", "Sb", "Ga", "Ga", "Ga", "Ga", "Sb", "Sb", "Sb", "Sb", "Ga", "Ga", "Ga", "Ga", "Sb", "Sb", "Sb", "Sb", "Ga", "Ga", "Ga", "Ga", "Sb", "Sb", "Sb", "Sb", "Ga", "Ga", "Ga", "Ga", "Sb", "Sb", "Sb", "Sb", "Ga", "Ga", "Ga", "Ga", "Ga", "Ga", "Ga", "Sb", "Sb", "Ga", "Sb", "Sb", "Sb", "Sb", "Ga", "Sb", "Ga", "Ga", "Sb", "Zr", "Sb", "Sb", "Sb", "Zr", "Zr", "Ga", "Sb", "Zr", "Ga", "Ga", "Zr", "Zr", "Zr", "Zr", "Zr", "Zr", "Zr", "Zr", "Ga", "Ga", "Sb", "Sb", "Zr", "Zr", "Zr", "Zr", "Zr", "Zr", "Zr", "Zr", "Zr", "Zr", "Zr", "Zr", "Zr", "Zr", "Zr", "Zr", "Zr", "Zr", "Zr", "Zr", "Zr", "Zr", "Zr", "Zr", "Zr", "Zr", "Zr", "Zr", "Zr", "Zr", "Zr", "Zr", "Zr", "Zr", "Zr", "Zr"], "cartesian_positions_angstrom": [[-16.139, 4.13, -18.322], [-13.238, 5.652, -18.395], [-7.242, 4.434, -18.357], [-13.367, 2.586, -18.432], [-1.763, 4.148, -18.126], [-4.714, -0.16, -18.389], [-10.306, 0.928, -18.374], [-16.052, 1.013, -18.13], [-10.29, 3.947, -18.318], [-1.765, 1.132, -18.096], [-4.555, 2.864, -18.009], [-7.344, 1.478, -18.148], [-11.752, 2.378, -16.254], [-3.368, 5.455, -16.002], [-8.54, 5.682, -16.088], [-14.429, 4.112, -15.928], [-11.424, 5.36, -15.808], [-0.465, 5.665, -15.751], [-14.188, 0.92, -15.661], [-17.071, 2.565, -15.632], [-2.811, 2.422, -15.312], [-5.879, 0.987, -15.416], [-9.064, 2.604, -15.497], [-5.928, 4.016, -15.309], [-11.286, 1.179, -13.97], [-13.177, 5.224, -13.668], [-0.871, 1.052, -13.419], [-14.887, 2.651, -13.426], [-1.062, 3.962, -13.339], [-4.689, 2.499, -13.255], [-3.468, 5.525, -13.2], [-10.976, 3.737, -13.235], [-15.931, 5.472, -13.092], [-8.913, 5.749, -13.128], [-7.486, 2.486, -12.959], [-6.161, 5.693, -12.792], [-2.777, 1.558, -11.536], [-10.685, 1.218, -11.478], [-13.463, 0.28, -11.32], [-16.151, 1.384, -11.238], [-4.26, 4.758, -10.047], [-8.799, 4.792, -10.061], [-17.264, 4.834, -9.944], [-6.564, 3.338, -9.796], [-10.721, 2.973, -9.755], [-2.112, 3.301, -9.574], [-13.058, 4.283, -9.547], [-15.421, 3.013, -9.554], [-6.52, 1.589, -7.704], [-4.345, 6.15, -7.694], [-8.662, 6.099, -7.684], [-17.331, 6.116, -7.603], [-12.979, 6.073, -7.581], [-2.141, 1.552, -7.572], [-10.822, 1.502, -7.554], [-15.164, 1.458, -7.471], [-13.008, 4.599, -5.42], [-8.672, 4.599, -5.42], [-4.336, 4.599, -5.42], [0.0, 4.599, -5.42], [-10.84, 3.066, -5.42], [-6.504, 3.066, -5.42], [-2.168, 3.066, -5.42], [-15.176, 3.066, -5.42], [-10.84, 1.533, -3.252], [-6.504, 1.533, -3.252], [-2.168, 1.533, -3.252], [-15.176, 1.533, -3.252], [-8.672, 0.0, -3.252], [-4.336, 0.0, -3.252], [0.0, 0.0, -3.252], [-13.008, 0.0, -3.252], [-8.672, 4.599, -1.084], [-4.336, 4.599, -1.084], [0.0, 4.599, -1.084], [-13.008, 4.599, -1.084], [-6.504, 3.066, -1.084], [-2.168, 3.066, -1.084], [-15.176, 3.066, -1.084], [-10.84, 3.066, -1.084], [-6.504, 1.533, 1.084], [-2.168, 1.533, 1.084], [-15.176, 1.533, 1.084], [-10.84, 1.533, 1.084], [-4.336, 0.0, 1.084], [0.0, 0.0, 1.084], [-13.008, 0.0, 1.084], [-8.672, 0.0, 1.084], [-4.336, 4.599, 3.252], [0.0, 4.599, 3.252], [-13.008, 4.599, 3.252], [-8.672, 4.599, 3.252], [-2.168, 3.066, 3.252], [-15.176, 3.066, 3.252], [-10.84, 3.066, 3.252], [-6.504, 3.066, 3.252], [-2.168, 1.533, 5.42], [-15.176, 1.533, 5.42], [-10.84, 1.533, 5.42], [-6.504, 1.533, 5.42], [0.0, 0.0, 5.42], [-13.008, 0.0, 5.42], [-8.672, 0.0, 5.42], [-4.336, 0.0, 5.42], [-15.362, 3.338, 7.369], [-6.702, 2.721, 7.803], [-2.065, 3.191, 7.483], [-4.469, 4.39, 7.549], [-13.039, 4.622, 7.584], [-10.778, 3.147, 7.658], [-8.556, 4.725, 7.725], [-0.067, 4.904, 7.751], [-15.32, 1.858, 9.516], [-1.901, 1.383, 9.439], [-13.155, 0.252, 9.568], [-10.423, 1.327, 9.663], [-7.575, 6.868, 9.36], [-3.836, 5.756, 9.688], [-5.828, 2.788, 11.479], [0.126, 0.956, 11.535], [-9.471, 4.404, 11.673], [-0.869, 4.326, 11.719], [-14.687, 5.648, 11.784], [-3.041, 2.485, 11.886], [-8.507, 1.699, 11.958], [-6.777, 5.594, 11.917], [-12.538, 2.876, 12.018], [-11.718, -0.088, 12.007], [-15.335, 3.023, 12.034], [-4.114, 5.451, 12.083], [-5.55, 0.986, 14.057], [-2.25, 5.74, 14.122], [-14.203, 1.277, 14.156], [-5.509, 4.098, 14.224], [0.146, 2.824, 14.171], [-10.836, 2.739, 14.309], [-8.511, 5.549, 14.265], [-14.106, 4.293, 14.35], [-16.788, 6.015, 14.494], [-8.065, 2.382, 14.716], [-2.758, 2.644, 14.719], [-11.424, 5.81, 14.871], [-0.916, 4.311, 16.696], [-3.94, 1.067, 16.888], [-9.531, 4.138, 16.814], [-6.758, 5.743, 16.915], [-15.521, 2.694, 16.88], [-0.96, 1.2, 16.798], [-12.705, 1.19, 17.065], [-15.429, -0.368, 16.956], [-9.612, 1.103, 16.911], [-6.637, 2.676, 17.103], [-3.91, 4.223, 16.965], [-12.635, 4.178, 17.102], [-8.148, 1.149, 19.597], [-11.02, 2.666, 19.411], [-2.367, -0.382, 19.366], [-5.24, 1.139, 19.49], [-8.176, 4.209, 19.57], [-10.986, 5.738, 19.393], [-13.976, -0.4, 19.574], [-16.83, 1.145, 19.625], [-2.362, 2.692, 19.329], [-5.248, 4.24, 19.547], [-14.017, 2.679, 19.534], [-16.837, 4.223, 19.574], [-9.556, 2.62, 22.016], [-12.494, 4.187, 21.995], [-3.622, 1.212, 21.95], [-6.544, 2.72, 22.082], [-9.586, 5.684, 22.065], [-12.453, 1.132, 21.917], [-15.343, 2.677, 22.214], [-0.874, 2.73, 22.107], [-3.718, 4.324, 22.044], [-6.584, -0.335, 22.085], [-15.377, 5.74, 22.219], [-0.945, -0.369, 22.162]]}, "structure_relaxed_in_r2scan": {"lattice_angstrom": [[0.0, 6.132, 0.0], [-17.344, 0.0, 0.0], [2.049, 3.091, 43.05]], "species": ["Zr", "Zr", "Zr", "Zr", "Zr", "Zr", "Zr", "Zr", "Zr", "Zr", "Zr", "Zr", "Ga", "Ga", "Sb", "Zr", "Zr", "Zr", "Zr", "Zr", "Zr", "Zr", "Zr", "Zr", "Ga", "Ga", "Ga", "Sb", "Sb", "Ga", "Zr", "Sb", "Zr", "Zr", "Sb", "Sb", "Sb", "Ga", "Sb", "Ga", "Sb", "Sb", "Sb", "Ga", "Ga", "Ga", "Sb", "Ga", "Sb", "Ga", "Ga", "Ga", "Ga", "Sb", "Sb", "Sb", "Sb", "Sb", "Sb", "Sb", "Ga", "Ga", "Ga", "Ga", "Sb", "Sb", "Sb", "Sb", "Ga", "Ga", "Ga", "Ga", "Sb", "Sb", "Sb", "Sb", "Ga", "Ga", "Ga", "Ga", "Sb", "Sb", "Sb", "Sb", "Ga", "Ga", "Ga", "Ga", "Sb", "Sb", "Sb", "Sb", "Ga", "Ga", "Ga", "Ga", "Sb", "Sb", "Sb", "Sb", "Ga", "Ga", "Ga", "Ga", "Ga", "Ga", "Ga", "Sb", "Sb", "Ga", "Sb", "Sb", "Sb", "Sb", "Ga", "Sb", "Ga", "Ga", "Sb", "Zr", "Sb", "Sb", "Sb", "Zr", "Zr", "Ga", "Sb", "Zr", "Ga", "Ga", "Zr", "Zr", "Zr", "Zr", "Zr", "Zr", "Zr", "Zr", "Ga", "Ga", "Sb", "Sb", "Zr", "Zr", "Zr", "Zr", "Zr", "Zr", "Zr", "Zr", "Zr", "Zr", "Zr", "Zr", "Zr", "Zr", "Zr", "Zr", "Zr", "Zr", "Zr", "Zr", "Zr", "Zr", "Zr", "Zr", "Zr", "Zr", "Zr", "Zr", "Zr", "Zr", "Zr", "Zr", "Zr", "Zr", "Zr", "Zr"], "cartesian_positions_angstrom": [[-16.025, 4.112, -18.487], [-13.296, 5.662, -18.578], [-7.073, 4.591, -18.45], [-13.31, 2.585, -18.579], [-1.667, 4.146, -18.156], [-4.599, 0.022, -18.358], [-10.222, 0.979, -18.405], [-16.029, 1.032, -18.3], [-10.17, 3.984, -18.382], [-1.68, 1.172, -18.167], [-4.517, 3.033, -18.14], [-7.198, 1.617, -18.239], [-11.701, 2.52, -16.339], [-3.353, 5.346, -16.007], [-8.48, 5.713, -16.191], [-14.35, 4.1, -16.002], [-11.38, 5.475, -15.964], [-0.463, 5.624, -15.815], [-14.129, 0.94, -15.847], [-17.044, 2.526, -15.665], [-2.854, 2.443, -15.504], [-5.819, 0.915, -15.454], [-9.024, 2.584, -15.575], [-5.868, 3.945, -15.389], [-11.232, 1.233, -14.047], [-13.159, 5.351, -13.782], [-0.898, 1.004, -13.437], [-14.836, 2.596, -13.527], [-1.06, 3.872, -13.377], [-4.555, 2.427, -13.289], [-3.448, 5.518, -13.168], [-11.0, 3.801, -13.33], [-15.901, 5.39, -13.197], [-8.945, 5.775, -13.226], [-7.448, 2.479, -13.063], [-6.173, 5.659, -12.86], [-2.747, 1.512, -11.444], [-10.757, 1.123, -11.492], [-13.513, 0.235, -11.347], [-16.245, 1.347, -11.367], [-4.233, 4.739, -10.03], [-8.826, 4.781, -10.102], [-17.255, 4.847, -9.937], [-6.553, 3.438, -9.61], [-10.762, 2.945, -9.808], [-2.077, 3.299, -9.529], [-13.113, 4.234, -9.576], [-15.482, 2.926, -9.627], [-6.544, 1.563, -7.673], [-4.347, 6.145, -7.689], [-8.707, 6.077, -7.689], [-17.341, 6.105, -7.589], [-13.009, 6.054, -7.599], [-2.142, 1.54, -7.549], [-10.851, 1.507, -7.572], [-15.185, 1.462, -7.479], [-13.008, 4.599, -5.42], [-8.672, 4.599, -5.42], [-4.336, 4.599, -5.42], [0.0, 4.599, -5.42], [-10.84, 3.066, -5.42], [-6.504, 3.066, -5.42], [-2.168, 3.066, -5.42], [-15.176, 3.066, -5.42], [-10.84, 1.533, -3.252], [-6.504, 1.533, -3.252], [-2.168, 1.533, -3.252], [-15.176, 1.533, -3.252], [-8.672, 0.0, -3.252], [-4.336, 0.0, -3.252], [0.0, 0.0, -3.252], [-13.008, 0.0, -3.252], [-8.672, 4.599, -1.084], [-4.336, 4.599, -1.084], [0.0, 4.599, -1.084], [-13.008, 4.599, -1.084], [-6.504, 3.066, -1.084], [-2.168, 3.066, -1.084], [-15.176, 3.066, -1.084], [-10.84, 3.066, -1.084], [-6.504, 1.533, 1.084], [-2.168, 1.533, 1.084], [-15.176, 1.533, 1.084], [-10.84, 1.533, 1.084], [-4.336, 0.0, 1.084], [0.0, 0.0, 1.084], [-13.008, 0.0, 1.084], [-8.672, 0.0, 1.084], [-4.336, 4.599, 3.252], [0.0, 4.599, 3.252], [-13.008, 4.599, 3.252], [-8.672, 4.599, 3.252], [-2.168, 3.066, 3.252], [-15.176, 3.066, 3.252], [-10.84, 3.066, 3.252], [-6.504, 3.066, 3.252], [-2.168, 1.533, 5.42], [-15.176, 1.533, 5.42], [-10.84, 1.533, 5.42], [-6.504, 1.533, 5.42], [0.0, 0.0, 5.42], [-13.008, 0.0, 5.42], [-8.672, 0.0, 5.42], [-4.336, 0.0, 5.42], [-15.36, 3.333, 7.362], [-6.721, 2.692, 7.816], [-2.071, 3.229, 7.45], [-4.478, 4.403, 7.554], [-13.037, 4.607, 7.585], [-10.77, 3.15, 7.646], [-8.539, 4.711, 7.72], [-0.054, 4.921, 7.751], [-15.381, 1.804, 9.486], [-1.901, 1.476, 9.448], [-13.171, 0.252, 9.546], [-10.414, 1.376, 9.715], [-7.627, 6.814, 9.359], [-3.859, 5.828, 9.68], [-5.866, 2.694, 11.53], [0.07, 0.883, 11.52], [-9.445, 4.505, 11.634], [-0.83, 4.231, 11.755], [-14.708, 5.606, 11.808], [-3.095, 2.439, 11.923], [-8.577, 1.778, 12.024], [-6.808, 5.692, 11.84], [-12.489, 2.862, 12.052], [-11.743, -0.079, 12.024], [-15.329, 2.954, 11.999], [-4.207, 5.468, 12.048], [-5.622, 0.981, 14.144], [-2.305, 5.745, 14.05], [-14.262, 1.252, 14.162], [-5.569, 4.089, 14.225], [0.115, 2.734, 14.177], [-10.851, 2.79, 14.379], [-8.532, 5.514, 14.284], [-14.107, 4.272, 14.361], [-16.869, 5.949, 14.456], [-8.108, 2.433, 14.75], [-2.779, 2.643, 14.737], [-11.447, 5.815, 14.885], [-0.931, 4.283, 16.736], [-3.977, 1.122, 16.934], [-9.553, 4.158, 16.9], [-6.755, 5.764, 17.003], [-15.538, 2.662, 16.89], [-0.96, 1.171, 16.832], [-12.757, 1.1, 17.126], [-15.513, -0.407, 16.907], [-9.642, 1.124, 16.982], [-6.656, 2.701, 17.155], [-3.965, 4.293, 16.916], [-12.651, 4.074, 17.085], [-8.16, 1.118, 19.698], [-10.965, 2.639, 19.377], [-2.348, -0.368, 19.323], [-5.237, 1.177, 19.613], [-8.153, 4.189, 19.685], [-10.961, 5.7, 19.343], [-14.011, -0.45, 19.555], [-16.786, 1.118, 19.615], [-2.369, 2.706, 19.314], [-5.23, 4.278, 19.621], [-14.038, 2.647, 19.582], [-16.803, 4.194, 19.556], [-9.49, 2.611, 22.055], [-12.472, 4.156, 21.953], [-3.474, 1.134, 21.996], [-6.447, 2.744, 22.203], [-9.554, 5.669, 22.052], [-12.423, 1.086, 21.875], [-15.315, 2.622, 22.335], [-0.886, 2.651, 22.125], [-3.557, 4.228, 22.046], [-6.487, -0.325, 22.179], [-15.304, 5.668, 22.294], [-0.871, -0.442, 22.154]]}}, {"contact_face": "(10-11)", "contact_strains_percent": [6.9, 4.5], "area_angstrom2": 106.4, "formula": "Ga47Sb48Zr59", "electron_barrier_eV": 0.19, "hole_barrier_eV": 0.35, "interface_energy_J_per_m2": -0.96, "depth_of_the_deepest_atom_whose_bonding_differs_from_the_bulks_angstrom": 4.7, "k_mesh": [4, 4, 1], "largest_force_eV_per_angstrom": 0.084, "relaxation_settled": true, "thickest_mixed_layer_angstrom": 5.0, "contact_atoms": 59, "contact_atoms_over_3.6_angstrom_from_the_semiconductors": 16, "structure_from_the_learned_potential": {"lattice_angstrom": [[8.672, 6.132, 0.0], [-8.672, 6.132, 0.0], [6.575, 1.582, 37.11]], "species": ["Zr", "Zr", "Zr", "Zr", "Zr", "Zr", "Zr", "Zr", "Zr", "Zr", "Ga", "Sb", "Ga", "Zr", "Ga", "Zr", "Zr", "Zr", "Ga", "Zr", "Zr", "Sb", "Ga", "Sb", "Ga", "Sb", "Zr", "Zr", "Zr", "Sb", "Sb", "Ga", "Sb", "Sb", "Sb", "Ga", "Sb", "Sb", "Ga", "Ga", "Ga", "Sb", "Sb", "Sb", "Sb", "Ga", "Ga", "Ga", "Ga", "Sb", "Sb", "Sb", "Sb", "Ga", "Ga", "Ga", "Ga", "Sb", "Sb", "Sb", "Sb", "Ga", "Ga", "Ga", "Ga", "Sb", "Sb", "Sb", "Sb", "Ga", "Ga", "Ga", "Ga", "Sb", "Sb", "Sb", "Sb", "Ga", "Ga", "Ga", "Ga", "Sb", "Sb", "Sb", "Sb", "Ga", "Ga", "Ga", "Ga", "Ga", "Sb", "Sb", "Ga", "Sb", "Ga", "Ga", "Sb", "Sb", "Ga", "Ga", "Sb", "Sb", "Ga", "Sb", "Zr", "Ga", "Ga", "Zr", "Sb", "Zr", "Sb", "Sb", "Zr", "Zr", "Zr", "Sb", "Zr", "Zr", "Zr", "Sb", "Ga", "Ga", "Zr", "Ga", "Zr", "Zr", "Zr", "Zr", "Zr", "Zr", "Zr", "Zr", "Zr", "Zr", "Zr", "Zr", "Zr", "Zr", "Zr", "Zr", "Zr", "Zr", "Zr", "Zr", "Zr", "Zr", "Zr", "Zr", "Zr", "Zr", "Zr", "Zr", "Zr", "Zr"], "cartesian_positions_angstrom": [[-2.636, 2.567, -14.553], [-1.901, 9.28, -15.112], [3.702, 3.931, -15.253], [0.24, 4.023, -15.386], [1.304, 10.112, -14.374], [-0.172, 0.796, -14.772], [3.186, 1.168, -14.436], [-2.853, 7.389, -12.475], [3.087, 7.282, -14.549], [0.063, 7.23, -13.876], [5.86, 5.762, -13.833], [-1.529, 4.783, -13.002], [1.992, 5.131, -13.331], [-4.563, 4.634, -13.088], [-7.381, 6.037, -12.472], [-1.063, 10.344, -12.187], [0.778, 2.931, -12.35], [4.276, 3.965, -12.152], [-1.321, 1.054, -12.186], [-2.391, 3.264, -10.607], [1.871, 9.64, -10.992], [4.287, 7.888, -12.069], [-5.546, 7.581, -11.49], [-0.28, 7.624, -11.06], [-2.734, 9.045, -10.052], [-4.528, 5.357, -10.12], [2.195, 6.184, -10.778], [5.81, 6.016, -10.12], [0.299, 1.142, -9.853], [0.198, 4.188, -9.717], [-0.38, 10.56, -9.273], [3.998, 8.495, -9.303], [3.632, 4.159, -9.249], [2.162, 7.63, -7.579], [-2.151, 7.725, -7.69], [-0.057, 6.014, -7.732], [-2.063, 1.769, -7.863], [2.306, 1.755, -7.733], [-4.317, 6.214, -7.569], [4.413, 6.136, -7.563], [-8.545, 6.273, -7.342], [-4.336, 4.599, -5.42], [0.0, 10.731, -5.42], [0.0, 4.599, -5.42], [4.336, 4.599, -5.42], [-2.168, 9.198, -5.42], [2.168, 3.066, -5.42], [2.168, 9.198, -5.42], [-2.168, 3.066, -5.42], [-2.168, 7.665, -3.252], [2.168, 1.533, -3.252], [2.168, 7.665, -3.252], [-2.168, 1.533, -3.252], [0.0, 0.0, -3.252], [4.336, 6.132, -3.252], [-4.336, 6.132, -3.252], [0.0, 6.132, -3.252], [0.0, 10.731, -1.084], [4.336, 4.599, -1.084], [-4.336, 4.599, -1.084], [0.0, 4.599, -1.084], [2.168, 3.066, -1.084], [-2.168, 3.066, -1.084], [-2.168, 9.198, -1.084], [2.168, 9.198, -1.084], [2.168, 1.533, 1.084], [-2.168, 1.533, 1.084], [-2.168, 7.665, 1.084], [2.168, 7.665, 1.084], [4.336, 6.132, 1.084], [0.0, 6.132, 1.084], [-8.672, 6.132, 1.084], [-4.336, 6.132, 1.084], [4.336, 4.599, 3.252], [0.0, 4.599, 3.252], [0.0, 10.731, 3.252], [-4.336, 4.599, 3.252], [-2.168, 3.066, 3.252], [2.168, 9.198, 3.252], [2.168, 3.066, 3.252], [-2.168, 9.198, 3.252], [-2.168, 1.533, 5.42], [2.168, 7.665, 5.42], [2.168, 1.533, 5.42], [-2.168, 7.665, 5.42], [0.0, 6.132, 5.42], [-4.336, 6.132, 5.42], [4.336, 6.132, 5.42], [0.0, 0.0, 5.42], [-2.187, 9.29, 7.397], [-4.382, 4.632, 7.705], [-0.012, 4.551, 7.639], [2.07, 9.057, 7.624], [4.37, 4.662, 7.584], [2.225, 3.061, 7.6], [-2.248, 3.01, 7.734], [-0.084, 10.82, 7.617], [-2.096, 7.825, 9.576], [0.099, 6.27, 9.646], [-4.056, 5.941, 10.136], [-6.202, 7.611, 9.701], [2.236, 7.773, 10.029], [5.583, 5.567, 9.799], [6.338, 8.076, 10.229], [1.751, 10.753, 9.81], [-1.029, 10.53, 10.643], [-0.003, 0.72, 10.706], [-0.228, 8.226, 11.919], [3.49, 4.871, 11.306], [-3.926, 8.444, 11.77], [-0.141, 5.26, 12.24], [-5.123, 4.286, 12.063], [1.547, 2.72, 12.206], [-3.177, 2.528, 13.268], [0.796, 11.194, 12.76], [1.685, 8.525, 14.134], [5.988, 5.302, 12.943], [-2.86, 5.789, 13.188], [2.54, 5.675, 13.789], [-2.263, 8.738, 14.126], [-5.538, 6.802, 13.323], [-0.643, 1.261, 13.126], [-0.167, 3.621, 14.647], [2.773, 3.099, 14.838], [-0.402, 6.68, 15.131], [-3.994, 7.031, 15.738], [1.269, 0.864, 15.374], [3.936, 7.575, 15.898], [-1.783, 0.918, 15.543], [-0.265, 10.385, 15.508], [-5.508, 4.562, 15.288], [4.912, 4.563, 15.981], [-2.652, 4.15, 15.98], [1.855, 5.082, 16.755], [3.08, 2.324, 17.716], [-0.125, 2.641, 17.64], [-1.896, 8.583, 17.319], [1.265, 8.269, 17.324], [-3.184, 2.344, 18.552], [3.676, 6.262, 18.743], [-0.788, 5.758, 17.972], [6.944, 5.735, 18.263], [-7.227, 5.536, 18.016], [-4.152, 5.445, 18.467], [5.203, 3.749, 19.747], [1.783, 4.048, 19.943], [-0.272, 9.695, 19.841], [-5.931, 3.244, 19.859], [-1.363, 3.809, 20.408], [4.115, 7.406, 21.583], [1.05, 6.844, 20.477], [0.19, 1.233, 20.13], [-5.347, 7.6, 20.581], [-2.22, 6.971, 20.079]]}, "structure_relaxed_in_r2scan": {"lattice_angstrom": [[8.672, 6.132, 0.0], [-8.672, 6.132, 0.0], [6.19, 2.068, 37.059]], "species": ["Zr", "Zr", "Zr", "Zr", "Zr", "Zr", "Zr", "Zr", "Zr", "Zr", "Ga", "Sb", "Ga", "Zr", "Ga", "Zr", "Zr", "Zr", "Ga", "Zr", "Zr", "Sb", "Ga", "Sb", "Ga", "Sb", "Zr", "Zr", "Zr", "Sb", "Sb", "Ga", "Sb", "Sb", "Sb", "Ga", "Sb", "Sb", "Ga", "Ga", "Ga", "Sb", "Sb", "Sb", "Sb", "Ga", "Ga", "Ga", "Ga", "Sb", "Sb", "Sb", "Sb", "Ga", "Ga", "Ga", "Ga", "Sb", "Sb", "Sb", "Sb", "Ga", "Ga", "Ga", "Ga", "Sb", "Sb", "Sb", "Sb", "Ga", "Ga", "Ga", "Ga", "Sb", "Sb", "Sb", "Sb", "Ga", "Ga", "Ga", "Ga", "Sb", "Sb", "Sb", "Sb", "Ga", "Ga", "Ga", "Ga", "Ga", "Sb", "Sb", "Ga", "Sb", "Ga", "Ga", "Sb", "Sb", "Ga", "Ga", "Sb", "Sb", "Ga", "Sb", "Zr", "Ga", "Ga", "Zr", "Sb", "Zr", "Sb", "Sb", "Zr", "Zr", "Zr", "Sb", "Zr", "Zr", "Zr", "Sb", "Ga", "Ga", "Zr", "Ga", "Zr", "Zr", "Zr", "Zr", "Zr", "Zr", "Zr", "Zr", "Zr", "Zr", "Zr", "Zr", "Zr", "Zr", "Zr", "Zr", "Zr", "Zr", "Zr", "Zr", "Zr", "Zr", "Zr", "Zr", "Zr", "Zr", "Zr", "Zr", "Zr", "Zr"], "cartesian_positions_angstrom": [[-2.538, 2.356, -14.561], [-1.424, 9.162, -14.916], [4.302, 3.347, -15.801], [0.162, 3.688, -15.621], [1.703, 9.57, -13.818], [0.006, 0.423, -14.577], [3.194, 1.136, -14.255], [-2.505, 7.241, -12.287], [3.471, 6.768, -14.563], [0.43, 6.536, -14.18], [6.035, 5.565, -13.699], [-1.435, 4.6, -13.071], [2.38, 4.348, -13.934], [-4.397, 4.829, -12.926], [-7.167, 5.848, -12.281], [-0.902, 10.378, -11.997], [0.825, 2.744, -12.411], [4.507, 3.681, -12.241], [-1.285, 1.026, -12.153], [-2.356, 3.167, -10.581], [2.202, 9.818, -10.379], [4.164, 8.157, -12.228], [-5.409, 7.428, -11.342], [0.378, 7.816, -11.536], [-2.613, 8.936, -9.987], [-4.024, 5.458, -10.002], [2.489, 5.862, -11.338], [5.752, 5.962, -10.289], [0.342, 1.095, -9.822], [0.299, 4.197, -9.833], [-0.405, 10.568, -9.125], [4.018, 7.932, -9.539], [3.698, 4.028, -9.356], [2.062, 7.82, -7.706], [-2.074, 7.677, -7.65], [0.048, 5.978, -7.748], [-2.126, 1.802, -7.901], [2.32, 1.77, -7.743], [-4.296, 6.279, -7.461], [4.32, 6.085, -7.64], [-8.626, 6.369, -7.265], [-4.336, 4.599, -5.42], [0.0, 10.731, -5.42], [0.0, 4.599, -5.42], [4.336, 4.599, -5.42], [-2.168, 9.198, -5.42], [2.168, 3.066, -5.42], [2.168, 9.198, -5.42], [-2.168, 3.066, -5.42], [-2.168, 7.665, -3.252], [2.168, 1.533, -3.252], [2.168, 7.665, -3.252], [-2.168, 1.533, -3.252], [0.0, 0.0, -3.252], [4.336, 6.132, -3.252], [-4.336, 6.132, -3.252], [0.0, 6.132, -3.252], [0.0, 10.731, -1.084], [4.336, 4.599, -1.084], [-4.336, 4.599, -1.084], [0.0, 4.599, -1.084], [2.168, 3.066, -1.084], [-2.168, 3.066, -1.084], [-2.168, 9.198, -1.084], [2.168, 9.198, -1.084], [2.168, 1.533, 1.084], [-2.168, 1.533, 1.084], [-2.168, 7.665, 1.084], [2.168, 7.665, 1.084], [4.336, 6.132, 1.084], [0.0, 6.132, 1.084], [-8.672, 6.132, 1.084], [-4.336, 6.132, 1.084], [4.336, 4.599, 3.252], [0.0, 4.599, 3.252], [0.0, 10.731, 3.252], [-4.336, 4.599, 3.252], [-2.168, 3.066, 3.252], [2.168, 9.198, 3.252], [2.168, 3.066, 3.252], [-2.168, 9.198, 3.252], [-2.168, 1.533, 5.42], [2.168, 7.665, 5.42], [2.168, 1.533, 5.42], [-2.168, 7.665, 5.42], [0.0, 6.132, 5.42], [-4.336, 6.132, 5.42], [4.336, 6.132, 5.42], [0.0, 0.0, 5.42], [-2.195, 9.209, 7.473], [-4.401, 4.536, 7.556], [0.002, 4.603, 7.655], [2.033, 9.058, 7.608], [4.425, 4.686, 7.606], [2.245, 3.147, 7.552], [-2.191, 3.015, 7.714], [-0.089, 10.79, 7.641], [-2.118, 7.738, 9.702], [0.154, 6.268, 9.744], [-4.144, 5.954, 9.835], [-6.228, 7.742, 9.693], [2.254, 7.855, 10.017], [5.654, 5.651, 9.804], [6.384, 8.16, 10.239], [1.842, 10.826, 9.837], [-0.861, 10.624, 10.591], [0.081, 0.813, 10.731], [-0.3, 8.357, 12.048], [3.637, 4.975, 11.43], [-3.934, 8.462, 11.908], [-0.033, 5.358, 12.383], [-4.962, 4.492, 12.094], [1.638, 2.805, 12.254], [-3.639, 2.349, 13.5], [0.842, 11.309, 12.82], [1.853, 8.625, 14.095], [6.259, 5.18, 12.818], [-2.769, 5.817, 13.471], [2.644, 5.798, 13.945], [-2.298, 8.75, 14.276], [-5.534, 6.888, 13.485], [-0.695, 1.464, 13.04], [-0.256, 3.667, 14.756], [2.766, 3.167, 14.832], [-0.304, 6.786, 15.143], [-4.097, 7.08, 15.986], [1.144, 0.935, 15.397], [3.871, 7.748, 16.462], [-1.903, 0.948, 15.412], [-0.22, 10.354, 15.589], [-5.582, 4.696, 15.419], [4.888, 4.676, 16.029], [-2.864, 4.031, 16.122], [1.861, 5.113, 16.798], [2.89, 2.461, 17.677], [-0.36, 2.577, 17.64], [-1.995, 8.546, 17.401], [0.871, 8.028, 17.597], [-3.046, 2.229, 19.208], [3.576, 6.286, 19.12], [-0.946, 5.638, 17.878], [6.928, 5.75, 18.07], [-7.098, 5.725, 18.053], [-4.056, 5.409, 18.818], [5.135, 3.733, 19.675], [1.651, 4.12, 19.86], [-0.428, 9.832, 19.882], [-5.939, 3.167, 19.159], [-1.298, 4.184, 20.526], [3.62, 8.235, 21.79], [0.925, 6.9, 20.795], [0.021, 1.277, 20.119], [-5.39, 7.779, 20.585], [-2.036, 7.091, 20.184]]}}, {"contact_face": "(10-11)", "contact_strains_percent": [-1.3, -5.7], "area_angstrom2": 106.4, "formula": "Ga49Sb48Zr73", "electron_barrier_eV": 0.36, "hole_barrier_eV": 0.17, "interface_energy_J_per_m2": -0.64, "rough_electron_barriers_at_the_semiconductors_upper_and_lower_faces_from_the_field_in_its_middle_eV": [0.2, 0.53], "depth_of_the_deepest_atom_whose_bonding_differs_from_the_bulks_angstrom": 4.1, "k_mesh": [4, 2, 1], "largest_force_eV_per_angstrom": 0.064, "relaxation_settled": true, "thickest_mixed_layer_angstrom": 3.1, "contact_atoms": 73, "contact_atoms_over_3.6_angstrom_from_the_semiconductors": 28, "structure_from_the_learned_potential": {"lattice_angstrom": [[4.336, 6.132, 0.0], [-13.008, 6.132, 0.0], [5.408, -2.293, 41.113]], "species": ["Zr", "Zr", "Zr", "Zr", "Zr", "Zr", "Zr", "Zr", "Zr", "Zr", "Zr", "Zr", "Zr", "Sb", "Ga", "Zr", "Zr", "Zr", "Sb", "Zr", "Ga", "Zr", "Zr", "Zr", "Zr", "Ga", "Ga", "Zr", "Ga", "Sb", "Zr", "Sb", "Zr", "Ga", "Sb", "Ga", "Sb", "Ga", "Sb", "Ga", "Sb", "Sb", "Ga", "Sb", "Ga", "Sb", "Sb", "Ga", "Ga", "Sb", "Sb", "Sb", "Sb", "Ga", "Ga", "Ga", "Ga", "Sb", "Sb", "Sb", "Sb", "Ga", "Ga", "Ga", "Ga", "Sb", "Sb", "Sb", "Sb", "Ga", "Ga", "Ga", "Ga", "Sb", "Sb", "Sb", "Sb", "Ga", "Ga", "Ga", "Ga", "Sb", "Sb", "Sb", "Sb", "Ga", "Ga", "Ga", "Ga", "Sb", "Sb", "Sb", "Sb", "Ga", "Ga", "Ga", "Ga", "Ga", "Sb", "Sb", "Ga", "Ga", "Sb", "Ga", "Sb", "Ga", "Sb", "Ga", "Ga", "Sb", "Sb", "Sb", "Ga", "Zr", "Zr", "Sb", "Zr", "Sb", "Sb", "Ga", "Ga", "Zr", "Zr", "Zr", "Zr", "Zr", "Zr", "Zr", "Ga", "Zr", "Ga", "Zr", "Sb", "Zr", "Zr", "Zr", "Zr", "Zr", "Zr", "Zr", "Zr", "Zr", "Zr", "Zr", "Zr", "Zr", "Zr", "Zr", "Zr", "Zr", "Zr", "Zr", "Zr", "Zr", "Zr", "Zr", "Zr", "Zr", "Zr", "Zr", "Zr", "Zr", "Zr", "Zr", "Zr", "Zr", "Zr", "Zr", "Zr", "Zr"], "cartesian_positions_angstrom": [[-6.225, 8.321, -17.005], [-5.386, 5.242, -16.938], [0.347, 5.125, -16.798], [1.026, 2.037, -16.804], [-0.512, 8.27, -16.734], [-8.173, 4.499, -16.692], [-1.839, 1.321, -16.352], [-6.799, 11.313, -16.3], [-8.916, 7.422, -16.431], [-9.712, 10.416, -16.224], [-2.54, 4.261, -16.239], [-3.453, 7.4, -16.16], [-6.488, 6.589, -14.44], [-5.076, 9.289, -14.43], [-10.526, 8.151, -14.377], [-1.183, 6.347, -14.332], [-6.373, 3.434, -14.357], [-0.127, 3.405, -14.188], [1.737, 5.662, -14.062], [-12.802, 6.483, -13.969], [-4.012, 5.377, -13.901], [-7.958, 9.327, -13.797], [-3.237, 2.551, -13.623], [-9.214, 5.759, -13.127], [-4.071, 7.708, -12.141], [-1.246, 7.824, -12.107], [-10.998, 7.89, -11.944], [-5.993, 4.644, -11.781], [-7.189, 11.37, -11.758], [-0.884, 2.047, -11.729], [-1.957, 4.899, -11.71], [-7.134, 7.397, -11.692], [1.176, 6.424, -11.311], [-3.843, 2.908, -10.622], [-8.797, 4.512, -10.298], [-2.285, 8.663, -9.94], [-4.06, 5.586, -9.902], [2.152, 3.101, -9.89], [-8.622, 10.733, -9.638], [-6.537, 9.027, -9.645], [-0.091, 4.526, -9.498], [-2.188, 1.756, -7.806], [-8.734, 6.0, -7.751], [-10.814, 7.693, -7.667], [-0.061, 0.142, -7.548], [-2.065, 7.679, -7.512], [-6.542, 7.56, -7.495], [0.169, 6.21, -7.488], [-4.267, 6.272, -7.396], [-8.672, 4.599, -5.42], [-4.336, 4.599, -5.42], [-8.672, 10.731, -5.42], [0.0, 4.599, -5.42], [-6.504, 9.198, -5.42], [-6.504, 3.066, -5.42], [-10.84, 9.198, -5.42], [-2.168, 3.066, -5.42], [-6.504, 7.665, -3.252], [-2.168, 7.665, -3.252], [-10.84, 7.665, -3.252], [-2.168, 1.533, -3.252], [-8.672, 6.132, -3.252], [-4.336, 6.132, -3.252], [0.0, 0.0, -3.252], [0.0, 6.132, -3.252], [-8.672, 4.599, -1.084], [-4.336, 4.599, -1.084], [-8.672, 10.731, -1.084], [0.0, 4.599, -1.084], [-6.504, 9.198, -1.084], [-6.504, 3.066, -1.084], [-10.84, 9.198, -1.084], [-2.168, 3.066, -1.084], [-6.504, 7.665, 1.084], [-2.168, 7.665, 1.084], [-10.84, 7.665, 1.084], [-2.168, 1.533, 1.084], [-8.672, 6.132, 1.084], [-4.336, 6.132, 1.084], [-13.008, 6.132, 1.084], [0.0, 6.132, 1.084], [-8.672, 4.599, 3.252], [-4.336, 4.599, 3.252], [-8.672, 10.731, 3.252], [0.0, 4.599, 3.252], [-6.504, 9.198, 3.252], [-6.504, 3.066, 3.252], [2.168, 3.066, 3.252], [-2.168, 3.066, 3.252], [-6.504, 7.665, 5.42], [-2.168, 7.665, 5.42], [-10.84, 7.665, 5.42], [-2.168, 1.533, 5.42], [-8.672, 6.132, 5.42], [-4.336, 6.132, 5.42], [-13.008, 6.132, 5.42], [0.0, 6.132, 5.42], [2.177, 3.138, 7.509], [-8.685, 4.513, 7.553], [-4.32, 4.557, 7.576], [-6.597, 9.234, 7.567], [-2.142, 9.169, 7.579], [0.02, 4.658, 7.606], [-2.1, 3.068, 7.602], [-8.701, 10.818, 7.698], [-8.766, 6.103, 9.612], [-10.878, 7.686, 9.601], [-4.41, 6.148, 9.674], [0.079, 6.169, 9.817], [-6.606, 7.714, 9.761], [-2.051, 1.583, 9.824], [-2.269, 7.805, 9.905], [-8.544, 11.727, 10.268], [0.243, 1.932, 11.731], [-8.893, 8.132, 11.867], [-5.044, 4.813, 11.949], [-2.065, 5.59, 11.855], [0.97, 4.699, 11.98], [-9.199, 5.107, 12.072], [-2.505, 2.722, 12.247], [-6.036, 7.787, 12.465], [-2.774, 8.914, 12.575], [-8.082, 11.025, 13.038], [1.541, 6.665, 14.081], [-7.058, 5.711, 14.227], [2.32, 3.432, 14.31], [-4.058, 6.595, 14.18], [-1.001, 4.139, 14.222], [-1.33, 7.082, 14.206], [-10.152, 6.597, 14.469], [-7.892, 8.564, 14.438], [-4.144, 3.432, 14.379], [0.038, 1.303, 14.481], [-5.256, 9.615, 14.403], [-2.956, 8.668, 16.135], [3.331, 5.473, 16.505], [-1.81, 2.429, 16.639], [-2.511, 5.488, 16.702], [-8.448, 5.336, 16.862], [-9.024, 8.429, 16.922], [-5.923, 7.649, 16.77], [0.518, 4.611, 16.92], [-0.218, 7.607, 16.817], [-5.359, 4.686, 16.894], [-6.965, 10.626, 16.768], [-11.788, 7.658, 17.155], [-9.894, 6.533, 19.351], [2.44, 3.558, 19.322], [1.736, 6.66, 19.146], [-3.436, 3.577, 19.179], [-4.097, 6.606, 19.22], [-4.861, 9.653, 19.243], [-12.747, 5.704, 19.525], [-0.444, 2.754, 19.519], [-1.13, 5.802, 19.469], [-6.323, 2.703, 19.324], [-6.936, 5.781, 19.568], [-7.644, 8.792, 19.64], [-11.467, 7.781, 21.791], [0.848, 4.807, 21.74], [0.062, 7.884, 21.679], [-4.986, 4.666, 21.852], [-5.651, 7.788, 21.878], [-6.46, 10.864, 21.84], [-1.327, 0.842, 22.053], [-2.031, 3.954, 21.928], [-2.801, 7.032, 22.075], [-7.841, 3.86, 22.169], [-8.561, 6.958, 22.155], [-9.352, 10.016, 22.287]]}, "structure_relaxed_in_r2scan": {"lattice_angstrom": [[4.336, 6.132, 0.0], [-13.008, 6.132, 0.0], [5.388, -2.36, 41.054]], "species": ["Zr", "Zr", "Zr", "Zr", "Zr", "Zr", "Zr", "Zr", "Zr", "Zr", "Zr", "Zr", "Zr", "Sb", "Ga", "Zr", "Zr", "Zr", "Sb", "Zr", "Ga", "Zr", "Zr", "Zr", "Zr", "Ga", "Ga", "Zr", "Ga", "Sb", "Zr", "Sb", "Zr", "Ga", "Sb", "Ga", "Sb", "Ga", "Sb", "Ga", "Sb", "Sb", "Ga", "Sb", "Ga", "Sb", "Sb", "Ga", "Ga", "Sb", "Sb", "Sb", "Sb", "Ga", "Ga", "Ga", "Ga", "Sb", "Sb", "Sb", "Sb", "Ga", "Ga", "Ga", "Ga", "Sb", "Sb", "Sb", "Sb", "Ga", "Ga", "Ga", "Ga", "Sb", "Sb", "Sb", "Sb", "Ga", "Ga", "Ga", "Ga", "Sb", "Sb", "Sb", "Sb", "Ga", "Ga", "Ga", "Ga", "Sb", "Sb", "Sb", "Sb", "Ga", "Ga", "Ga", "Ga", "Ga", "Sb", "Sb", "Ga", "Ga", "Sb", "Ga", "Sb", "Ga", "Sb", "Ga", "Ga", "Sb", "Sb", "Sb", "Ga", "Zr", "Zr", "Sb", "Zr", "Sb", "Sb", "Ga", "Ga", "Zr", "Zr", "Zr", "Zr", "Zr", "Zr", "Zr", "Ga", "Zr", "Ga", "Zr", "Sb", "Zr", "Zr", "Zr", "Zr", "Zr", "Zr", "Zr", "Zr", "Zr", "Zr", "Zr", "Zr", "Zr", "Zr", "Zr", "Zr", "Zr", "Zr", "Zr", "Zr", "Zr", "Zr", "Zr", "Zr", "Zr", "Zr", "Zr", "Zr", "Zr", "Zr", "Zr", "Zr", "Zr", "Zr", "Zr", "Zr", "Zr"], "cartesian_positions_angstrom": [[-6.253, 8.366, -16.98], [-5.418, 5.317, -16.932], [0.358, 5.136, -16.803], [1.074, 2.099, -16.878], [-0.509, 8.313, -16.702], [-8.169, 4.486, -16.736], [-1.795, 1.303, -16.375], [-6.767, 11.402, -16.253], [-8.878, 7.422, -16.494], [-9.681, 10.427, -16.249], [-2.525, 4.258, -16.242], [-3.484, 7.437, -16.131], [-6.463, 6.645, -14.372], [-5.105, 9.345, -14.434], [-10.543, 8.011, -14.416], [-1.219, 6.397, -14.337], [-6.398, 3.454, -14.369], [-0.142, 3.393, -14.222], [1.71, 5.626, -14.069], [-12.902, 6.492, -13.911], [-4.032, 5.361, -13.906], [-7.998, 9.342, -13.8], [-3.257, 2.516, -13.7], [-9.181, 5.733, -13.04], [-4.074, 7.71, -12.156], [-1.273, 7.864, -12.09], [-11.093, 7.852, -11.944], [-6.025, 4.696, -11.773], [-7.214, 11.337, -11.792], [-0.929, 2.09, -11.718], [-1.947, 4.932, -11.726], [-7.136, 7.456, -11.648], [1.133, 6.467, -11.335], [-3.885, 2.901, -10.557], [-8.786, 4.507, -10.205], [-2.337, 8.727, -9.933], [-4.056, 5.541, -9.907], [2.15, 3.073, -9.902], [-8.656, 10.75, -9.653], [-6.579, 9.059, -9.568], [-0.081, 4.538, -9.516], [-2.179, 1.76, -7.786], [-8.745, 5.988, -7.726], [-10.813, 7.691, -7.662], [-0.063, 0.134, -7.542], [-2.058, 7.695, -7.53], [-6.538, 7.524, -7.47], [0.171, 6.216, -7.495], [-4.24, 6.263, -7.397], [-8.672, 4.599, -5.42], [-4.336, 4.599, -5.42], [-8.672, 10.731, -5.42], [0.0, 4.599, -5.42], [-6.504, 9.198, -5.42], [-6.504, 3.066, -5.42], [-10.84, 9.198, -5.42], [-2.168, 3.066, -5.42], [-6.504, 7.665, -3.252], [-2.168, 7.665, -3.252], [-10.84, 7.665, -3.252], [-2.168, 1.533, -3.252], [-8.672, 6.132, -3.252], [-4.336, 6.132, -3.252], [0.0, 0.0, -3.252], [0.0, 6.132, -3.252], [-8.672, 4.599, -1.084], [-4.336, 4.599, -1.084], [-8.672, 10.731, -1.084], [0.0, 4.599, -1.084], [-6.504, 9.198, -1.084], [-6.504, 3.066, -1.084], [-10.84, 9.198, -1.084], [-2.168, 3.066, -1.084], [-6.504, 7.665, 1.084], [-2.168, 7.665, 1.084], [-10.84, 7.665, 1.084], [-2.168, 1.533, 1.084], [-8.672, 6.132, 1.084], [-4.336, 6.132, 1.084], [-13.008, 6.132, 1.084], [0.0, 6.132, 1.084], [-8.672, 4.599, 3.252], [-4.336, 4.599, 3.252], [-8.672, 10.731, 3.252], [0.0, 4.599, 3.252], [-6.504, 9.198, 3.252], [-6.504, 3.066, 3.252], [2.168, 3.066, 3.252], [-2.168, 3.066, 3.252], [-6.504, 7.665, 5.42], [-2.168, 7.665, 5.42], [-10.84, 7.665, 5.42], [-2.168, 1.533, 5.42], [-8.672, 6.132, 5.42], [-4.336, 6.132, 5.42], [-13.008, 6.132, 5.42], [0.0, 6.132, 5.42], [2.19, 3.124, 7.52], [-8.681, 4.527, 7.559], [-4.317, 4.547, 7.567], [-6.598, 9.237, 7.566], [-2.148, 9.161, 7.576], [0.014, 4.648, 7.602], [-2.103, 3.046, 7.606], [-8.7, 10.826, 7.701], [-8.751, 6.126, 9.618], [-10.931, 7.64, 9.59], [-4.432, 6.118, 9.683], [0.101, 6.193, 9.791], [-6.593, 7.728, 9.789], [-2.013, 1.562, 9.815], [-2.253, 7.768, 9.886], [-8.548, 11.624, 10.321], [0.284, 1.966, 11.781], [-8.961, 8.197, 11.865], [-5.046, 4.794, 11.965], [-2.079, 5.632, 11.904], [0.922, 4.76, 12.003], [-9.137, 5.126, 12.102], [-2.49, 2.744, 12.215], [-6.042, 7.886, 12.463], [-2.74, 8.892, 12.6], [-8.086, 11.069, 13.105], [1.553, 6.72, 14.107], [-7.03, 5.745, 14.262], [2.316, 3.408, 14.297], [-4.062, 6.628, 14.169], [-1.004, 4.143, 14.247], [-1.316, 7.087, 14.269], [-10.13, 6.656, 14.468], [-7.868, 8.596, 14.418], [-4.144, 3.428, 14.387], [0.016, 1.343, 14.509], [-5.23, 9.642, 14.437], [-2.913, 8.726, 16.111], [3.247, 5.502, 16.503], [-1.822, 2.451, 16.646], [-2.512, 5.547, 16.743], [-8.476, 5.384, 16.839], [-9.004, 8.522, 16.953], [-5.872, 7.655, 16.802], [0.481, 4.548, 17.012], [-0.167, 7.582, 16.843], [-5.331, 4.698, 16.897], [-6.985, 10.657, 16.693], [-11.741, 7.65, 17.147], [-9.93, 6.551, 19.325], [2.441, 3.577, 19.381], [1.712, 6.699, 19.163], [-3.463, 3.588, 19.131], [-4.13, 6.601, 19.187], [-4.926, 9.698, 19.171], [-12.747, 5.654, 19.412], [-0.416, 2.711, 19.477], [-1.127, 5.76, 19.48], [-6.351, 2.677, 19.345], [-6.982, 5.729, 19.617], [-7.641, 8.742, 19.687], [-11.478, 7.789, 21.774], [0.849, 4.811, 21.776], [0.033, 7.878, 21.644], [-5.0, 4.635, 21.76], [-5.658, 7.78, 21.816], [-6.501, 10.893, 21.788], [-1.299, 0.798, 21.976], [-2.028, 3.875, 21.83], [-2.81, 6.958, 22.028], [-7.841, 3.801, 22.106], [-8.578, 6.917, 22.138], [-9.35, 9.966, 22.32]]}}], "notes_on_the_results": {"notes": ["at electron barriers under 0.20 eV the Fermi level is inside r²SCAN's own conduction band, whose electrons may hold the barrier up", "at hole barriers under −0.07 eV the Fermi level is inside r²SCAN's own valence band, whose holes may hold the barrier up", "in all of its cells the two crystals have mixed, so the interface isn't abrupt: the barrier there is that of the mixed layer found, and not of the contact's own crystal and face, and the interface energy includes the heat of that reaction, as far as this thin cell and short search let it go", "in cells 1 and 2 the thin contact has sheared, changed its structure or lost its order, as most atoms in its middle have left its crystal's sites, and the interface energy includes what that gained", "the calculated gap is 0.2 to 0.4 eV narrower than the measured one"]}, "run_times": ["structure search with the learned potential PET-MAD, 4 runs (154 to 178 atoms): 571 to 741 s each on 16 vCPUs (Intel Xeon).", "r²SCAN relaxation in our DFT code, 2 runs (170 to 178 atoms): 160 to 920 s each on 60 vCPUs (AMD EPYC, Intel Xeon).", "r²SCAN single point in our DFT code (178 atoms): 601 s on 60 vCPUs (Intel Xeon).", "r²SCAN relaxation in our DFT code (154 atoms): 1,163 s on 16 vCPUs (AMD EPYC).", "r²SCAN single point in our DFT code, 2 runs (154 to 170 atoms): 109 to 246 s each on 60 vCPUs (AMD EPYC)."]}